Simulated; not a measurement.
{"formula": "BaCuUS4", "space_group": "P2_1/m", "property": "orbital make-up of the electronic states", "method": {"name": "r²SCAN, with Löwdin's projections of the states", "program": "our DFT code", "known_error": "In our tests on 61 crystals, our DFT code and VASP agreed within 0.05 eV on a centre and 1 point on a share nine times in ten, but another choice of orbitals often changes a share by 10 to 60% of itself, and typically moves a centre by 0.1 eV, or by 0.3 for an early metal's d and 0.7 for a metal's p."}, "notes": ["Our DFT code projects the states on free atoms' orbitals, made orthogonal by Löwdin's method, and our own script averages over energy, so counts and shares are approximate.", "A shell's centre is the mean energy of the middle 80% of its filled states, over all its element's atoms, and its marks are the means around their 10% and 90% points. Its count includes its share of the bonds, so a formally empty shell has one too.", "Energies are from the Fermi level, and states are counted down to −12 eV, or −17 for Ba 5p, U 6d and S 3p. A shell may have gaps between its marks, so its centre is a mean and needn't be a level. Weight in a distant band can pull a mark far out, and the centre too.", "In reality the 5f states of U are much changed by spin–orbit coupling and by correlation, which are left out, so their figures are only a rough guide.", "Densities of states are of both spins, and are converged to about 5%, except beside narrow peaks and in dips. Those at the Fermi level are averaged over about 0.1 eV, so beside a steep edge they take in its tail.", "The rest of the states lies in shells that aren't named, such as most elements' outer s, or in no orbital, as between the atoms. Most metals' empty p shells aren't projected on, so their neighbours' counts and shares take in part of that weight.", "The empty d shell of Ba is projected on for the shares, and not for the counts.", "The d shells of Ba and U are wide enough to take in part of the neighbours' states, so their weight in the filled states and at the Fermi level can be too high.", "These states are calculated without spin–orbit coupling, which would split Ba 5p.", "The remaining notes are on the crystal's structure and ground state.", "A partly filled 5f shell has several states in r²SCAN, and a calculation can end in one that is up to 0.1 eV per atom above the lowest, with another gap and another ranking of the magnetic orders.", "The ground state's moments on uranium are the spins alone, without the orbital moments that spin–orbit coupling brings. The real moments on uranium, and their order, may be quite different, or they may vanish.", "r²SCAN puts the filled 5f levels of uranium too high and the empty ones too low, which can close a gap.", "The ground state's band edges weren't searched for again with spin–orbit coupling, so its gap with that may be too wide. The ground state's two gaps alone don't show whether spin–orbit coupling has inverted the bands.", "r²SCAN can give a metal moments that are too large, or that the real one lacks, and can choose the wrong order."], "caution": "The crystal's structure or ground state is in some doubt; see the notes after the results.", "structure": {"cell": {"a": 6.659, "b": 5.87, "c": 8.6, "beta": 107.84}, "sites": [["Ba", "2e", 0.2584, 0.25, 0.0613], ["Cu", "2e", 0.7648, 0.25, 0.6788], ["U", "2e", 0.2596, 0.25, 0.5604], ["S", "2e", 0.5675, 0.25, 0.4145], ["S", "2e", 0.5662, 0.25, 0.8511], ["S", "4f", 0.0181, 0.5147, 0.7154]], "relaxed_in": "r²SCAN", "starting_structure": "a calculated one from the Alexandria database"}, "values": {"filled_shells": {"Ba 5p": {"electrons_per_atom": 6.0, "centre_eV": -12.94, "lower_mark_eV": -13.8, "upper_mark_eV": -11.9}, "Cu 3d": {"electrons_per_atom": 9.6, "centre_eV": -2.74, "lower_mark_eV": -4.1, "upper_mark_eV": -1.1}, "U 6d": {"electrons_per_atom": 2.4, "centre_eV": null, "lower_mark_eV": null, "upper_mark_eV": -1.7}, "U 5f": {"electrons_per_atom": 2.9, "centre_eV": -0.7, "lower_mark_eV": -2.7, "upper_mark_eV": -0.1}, "S 3p": {"electrons_per_atom": 4.7, "centre_eV": -3.03, "lower_mark_eV": -4.9, "upper_mark_eV": -1.1}}, "states_at_the_fermi_level_per_eV_per_atom": 0.13, "mean_states_per_eV_per_atom_in_ranges_from_the_fermi_level": {"−1.5 to 0 eV": 0.75, "−0.3 to 0 eV": 0.85, "0 to 0.3 eV": 0.098, "0 to 1.5 eV": 0.38}, "shares_at_the_fermi_level_percent": {"U 5f": 54, "S 3p": 32, "Cu 3d": 9, "U 6d": 1, "Ba 5d": 1, "the rest": 3}, "states_at_the_fermi_level_per_eV_per_atom_of_its_element": {"Ba 5d": 0.009, "Cu 3d": 0.078, "U 6d": 0.011, "U 5f": 0.48, "S 3p": 0.071}}, "ground_state": {"method": "r²SCAN", "program": "our DFT code", "energy_above_hull_meV_per_atom": 34, "magnetic_order": "antiferromagnetic"}, "notes_on_the_results": {"notes": ["Part of U 6d lies far down, among the s bands, which pull its lower mark down to −13.0 eV, and can pull its centre too, which comes out at −5.01 eV, so neither is given as a value.", "Within 1.5 eV of the Fermi level the density of states, per eV and atom and averaged over about 0.1 eV, is highest (1.17) at the lower end of that range. Within 1.5 eV of the Fermi level it is lowest (0.084) at +0.10 eV.", "The remaining notes are on the crystal's structure and ground state.", "Against the structure on which the magnetic orders were first compared, the lowest one's relaxation strains the crystal by up to 1.4%.", "The ground state's bands, in r²SCAN, touch or overlap only slightly, and that functional can close a real gap."]}, "run_times": {"this_property": ["Our DFT code, r²SCAN single point with density of states, 2 runs (28 atoms, 90 k-points, 528-point k-mesh for the density of states, spin-polarised): 9.7 to 14 min each on 32 vCPUs (Intel Xeon).", "Of these, the runs added for the analysis of the shells (methods run: r²SCAN) used 5.2 vCPU-hours.", "Of these, the runs added for the analysis of the Fermi level (methods run: r²SCAN) used 7.7 vCPU-hours.", "A calculation may also rest on runs that weren't added for it."]}}